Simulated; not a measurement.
{"formula": "SiO2", "space_group": "Ama2", "property": "effective masses", "method": {"name": "r²SCAN without spin–orbit coupling or phonons, as the bare bands' conductivity masses, averaged over each edge's carriers at 300 K", "program": "The DFT code and BoltzTraP2 26.3.1", "known_error": "We have no test on bands as narrow as its holes', whose masses depend strongly on the functional, and whose real carriers often hop as small polarons, while in our tests the electrons' masses of 12 semiconductors were 8% off HSE06's."}, "notes": ["A carrier's mass is the harmonic mean over directions.", "The distance to the next band is the least at one k-point, among the states within 0.1 eV of the edge.", "The remaining notes are on the crystal's structure and ground state.", "The gap in r²SCAN is typically 20 to 30% too narrow, by our tests."], "caution": "The crystal's structure or ground state is in some doubt; see the notes after the results.", "structure": {"cell": {"a": 8.293, "b": 8.794, "c": 4.978}, "sites": [["Si", "8c", 0.0627, 0.1645, 0], ["O", "4a", 0, 0, 0.0984], ["O", "4b", 0.25, 0.1572, 0.9154], ["O", "8c", 0.042, 0.2838, 0.2431]], "relaxed_in": "r²SCAN", "starting_structure": "a calculated one from the Alexandria database"}, "values": {"electron_mass_mₑ": 0.56, "electron_density_of_states_mass_mₑ": 0.56, "effective_density_of_conduction_states_at_300_K_per_cm3": 1e+19, "conduction_bottom_at": "Γ", "distance_to_the_next_conduction_band_eV": 2.03, "hole_mass_mₑ": 4.9, "hole_masses_by_direction_mₑ": {"along a": 3.1, "along c": 5.8, "along b": 8.5}, "hole_density_of_states_mass_mₑ": 5.4, "effective_density_of_valence_states_at_300_K_per_cm3": 3.2e+20, "valence_top_at": "Γ", "distance_to_the_next_valence_band_eV": 0.01}, "measured": ["Measured on SiO2 (amorphous): electron mass 0.5 m_e (film, tunnelling effective mass, thermally grown thin oxide, Fowler-Nordheim tunnelling)."], "ground_state": {"method": "r²SCAN", "program": "dft", "energy_above_hull_meV_per_atom": 7, "magnetic_order": "none"}, "notes_on_the_results": {"notes": ["The remaining notes are on the crystal's structure and ground state.", "The crystal lies 7 meV per atom above another structure of this formula, a measured one (COD 9005017) in space group P3_221."]}, "run_times": {"this_property": ["r²SCAN single point with band energies (12 atoms, 48 k-points, bands at 65 k-points): 23 s on 4 vCPUs (Intel Xeon).", "r²SCAN single point with band energies, 4 runs (12 atoms, 48 k-points): from 7 s (bands at 320 k-points) to 18 s (bands at 111 k-points) on 16 vCPUs, summing to 46 s.", "BoltzTraP2, band interpolation and Boltzmann transport (12 atoms, 5 bands, 421 irreducible k-points): 5 s on 4 vCPUs (Intel Xeon).", "Together these used 14 vCPU-minutes."]}}